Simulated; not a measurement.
{"film": "amorphous In–Ga–Zn oxide (In:Ga:Zn = 2:1:3)", "defect": "one H in an oxygen vacancy", "method": "Plane-wave PAW DFT in VASP 6.6.1, with the potentials In_d, Ga_d_GW, Zn, O and H, at 450 eV, in a periodic amorphous cell of about 72 metal atoms, made self-consistent at the one k-point (¼, ¼, ¼). Each run begins with a rough one in PBEsol, which in a charged cell gives a BRMIX warning, as it starts from neutral atoms. Every run is a single point at a structure that r²SCAN relaxed in our DFT code, in a cell that a learned potential had quenched. A defect's structure is a minimum from a search about one site. It needn't be the lowest there, nor its charge the stable one. The cell has one defect for about 100 O, and a uniform background cancels any charge. Its O are matched to the perfect film's by the least movement, which also names any vacant site, and a distance from the defect is from the nearest of that site and its H. r²SCAN and LAK are meta-GGAs, and HSE06 is a screened hybrid. A shift is a core electron's binding energy, as XPS sees it, less its element's mean in the perfect cell. An initial-state shift has no hole, and is that of the depth of r²SCAN's 1s level, for the metals too. A shift with the hole comes from the cost in total energy of taking an electron from one atom's O 1s, In 3d, Ga 2p or Zn 2p shell and out of the cell, while the valence electrons relax, without spin, and the atoms and the other core electrons are held. That cost less the 1s level's depth is set against its mean over eight O, or two atoms of that metal, drawn at random from the perfect cell, and the difference is added to the initial-state shift. A defect's cell is aligned with the perfect one on the levels of the half of the atoms that lie furthest from the defect. The atoms described are any hydroxyl's O, the nearest metal to any H on metal and, where electrons are trapped, the nearby metal or pair of metals whose spheres gain most s electrons in r²SCAN. Beside an H, those must also match the metals that hold the electrons in our DFT code. If that leaves no O or no metal, the most changed one is added, which is that within 4 Å whose 1s level the defect moves most, up or down. In, Ga and Zn count as bonded to O within 2.65, 2.35 and 2.5 Å, and to H within 2.45, 2.2 and 2.25, and H to O within 1.3.", "film's_making": "The film is modelled by 7 cubic, periodic and stoichiometric cells of 162 atoms, with no surface and no hydrogen of their own. A learned potential cooled each from a melt, at 10 K/ps from 1,900 to 700 K, at no pressure. 3 more of this film's cells were dropped for beginning to crystallise. r²SCAN relaxed the cells to zero pressure, though a cube keeps a shear stress of about 1 GPa, and aged them: it put a vacancy (neutral, and +2) or a proton at each O, or a hydride beside each metal atom, relaxed, undid that and relaxed again, and kept any form that was over 0.04 eV lower with no O–O or metal–metal bond. A wider search can still find lower ones. A sputtered or ALD film isn't made so, and its structure may differ.", "known_errors": "An initial-state shift can have the wrong sign beside a defect: in our first 450 or so defects, r²SCAN's hole added 0.4 to 1.0 eV at a hydroxyl, and took 0.3 to 1.0 eV from a metal with trapped electrons, 0.2 ± 0.1 from a hydride's metal and 0.1 ± 0.2 from an O beside a vacancy. Beside a charged defect that was alone, with no free carriers, the shifts would be roughly 0.2 eV higher for each positive charge and lower for each negative one, which can be 100% of them, and that isn't added. The few drawn atoms leave the zero of the shifts with a hole unsure by about 0.04 eV, or 8% of a shift of 0.5 eV. In five defects' cells, a cutoff of 600 eV or four k-points moved r²SCAN's shifts by at most 0.01 eV, or 2% of their mean size. Between gases, such shifts were within about 5% of those of PySCF with all electrons, though each metal had only two or three gases. No larger cell was tried, and no second code has repeated a film.", "lab_check": "Against hydroxyls' measured O 1s shifts in eight crystalline hydroxides and oxyhydroxides, r²SCAN's were 14% (0.16 eV) off on average, mostly too small, which passes our bar of 25%. LAK's and HSE06's were 12% off. In amorphous InGaZnO₄, ZnGa₂O₄ and ZnAl₂O₄, seven separations of O 1s from a metal's line, less the same in that metal's own oxide, were 92% (0.23 eV) off in r²SCAN, which misses that bar, though the sources themselves scatter by 0.1 to 0.3 eV. The shifts of metal–metal bonds in GaSe and InSe had the right sign and were 33% too small, but are too few for a test. No shift at a vacancy or a hydride was checked.", "series": "XPS shifts: single H atoms in oxygen vacancies in amorphous In–Ga–Zn oxide (In:Ga:Zn = 2:1:3)", "cell": {"name": "cell 1, site 117", "atoms_with_no_defect": "In24 Ga12 Zn36 O90", "side_Å": 12.56, "film's_density_g/cm³": 6.06}, "charge": "+1", "hydrogen_is": "H on metal", "metals_about_the_vacant_site_in_the_perfect_film": "In2Zn", "atoms_within_4_Å_of_the_defect_or_described_below,_by_their_numbers_in_this_cell,_xyz_in_Å": "the vacant site: -0.07 0.15 -0.03; H 161: 0.00 0.00 0.00; Zn 48: 1.46 0.55 0.83; In 20: 0.47 -1.13 -1.52; In 18: -1.43 0.25 1.78; O 158: 0.46 0.73 -2.68; O 127: 2.53 -0.48 -1.00; O 91: -1.37 2.31 1.20; O 118: 0.46 0.55 2.72; O 74: -2.89 0.29 0.11; O 115: 0.73 -2.73 -0.10; O 97: 1.67 2.39 0.12; O 106: -1.58 -1.79 1.84; O 105: -1.71 -1.35 -2.49; In 2: 0.84 2.77 -1.83; O 153: 2.90 -0.52 1.55; Zn 65: -3.08 -1.23 -1.05; Zn 42: 0.32 3.45 1.10; In 21: -2.87 2.28 -0.62; In 7: -1.10 -3.37 0.62; O 107: -1.28 3.45 -1.45; O 154: -2.68 1.56 -2.66", "atoms": [{"line": "O 1s of atom 118", "is": "the most changed O within 4 Å", "neighbours_(and_how_many_O_each_metal_has)": "Zn at 2.00 Å (4 O), In at 2.13 Å (5 O), Zn at 2.14 Å (4 O), Zn at 2.14 Å (5 O)", "from_the_defect_Å": 2.81, "in_the_perfect_film": "Zn at 2.01 Å (4 O), Zn at 2.09 Å (5 O), In at 2.16 Å (6 O), In at 2.30 Å (6 O)", "moved_from_there_Å": 0.49, "initial-state_shift_in_r²SCAN_eV": 0.05, "of_which_the_change_from_the_perfect_film_eV": 0.29, "shift_with_the_hole_eV": {"r²SCAN": -0.24, "LAK": -0.25, "HSE06": -0.27}}, {"line": "Zn 2p of atom 48", "is": "the nearest metal to an H on metal", "neighbours": "O at 1.93, 1.99, 2.14 and 2.36 Å; H at 1.77 Å; nearest metal Zn at 2.88 Å", "from_the_defect_Å": 1.77, "in_the_perfect_film": "O at 1.89, 1.90, 1.98 and 2.16 Å; nearest metal Zn at 3.00 Å", "moved_from_there_Å": 0.28, "initial-state_shift_in_r²SCAN_eV": 0.42, "of_which_the_change_from_the_perfect_film_eV": 0.51, "shift_with_the_hole_eV": {"r²SCAN": 0.31, "LAK": 0.32, "HSE06": 0.31}}], "other_atoms_within_4_Å": {"columns": "the atom (and its neighbours), its distance from the defect in Å, its initial-state shift in r²SCAN, and the change in that from the perfect film, in eV", "rows": ["In 20 (5 O and 1 H, was 6 O) 1.95 0.36 0.50", "In 18 (5 O and 1 H, was 6 O) 2.26 -0.26 0.68", "O 158 (In3Zn) 2.76 0.25 0.25", "O 127 (InGa2Zn) 2.77 0.39 -0.06", "O 91 (In3Zn) 2.80 -0.01 0.18", "O 74 (In2Zn2) 2.82 0.06 0.21", "O 115 (In2Zn) 2.83 -0.21 0.13", "O 97 (InZn3) 2.84 0.69 0.12", "O 106 (In2Zn) 3.01 -0.93 0.23", "O 105 (In2GaZn) 3.31 0.35 0.05", "In 2 (6 O) 3.31 0.01 -0.01", "O 153 (InGaZn2) 3.33 -0.19 -0.13", "Zn 65 (4 O) 3.47 0.19 0.07", "Zn 42 (4 O) 3.52 0.37 0.11", "In 21 (6 O) 3.57 0.12 0.02", "In 7 (5 O) 3.60 -0.08 0.06", "O 107 (In4) 3.79 0.04 -0.02", "O 154 (In3Ga) 3.97 -0.18 0.04"]}, "initial-state_shifts_in_r²SCAN_of_the_cell's_89_O": {"mean_change_from_the_perfect_film_of_the_12_within_4_Å_eV": 0.11, "greatest_eV": {"here": 0.69, "at_the_same_sites_in_the_perfect_film": 0.59}, "number_over_+0.8_eV": {"here": 0, "at_the_same_sites_in_the_perfect_film": 0}}, "rough_addition_to_the_shifts_beside_the_defect_if_it_were_alone,_with_no_background_or_free_carriers,_as_a_point_charge_in_the_film's_calculated_static_permittivity_eV": 0.18, "mean_seconds_for_one_hole_on_16_vCPUs,_with_the_last_two_starting_from_r²SCAN's_orbitals": {"the start in PBEsol": 250, "r²SCAN": 420, "LAK": 498, "HSE06": 2621}, "run_times": ["r²SCAN ground state, with core levels and field gradients, in VASP, 2 runs (162 atoms): 709 to 816 s each on 16 vCPUs (AMD EPYC, Intel Xeon).", "single points with a core hole in r²SCAN, then LAK, then HSE06, in VASP, 2 runs (162 atoms): 3,782 to 3,798 s each on 16 vCPUs (AMD EPYC).", "LAK ground state, with core levels and field gradients, in VASP (162 atoms): 607 s on 16 vCPUs (AMD EPYC).", "HSE06 ground state, with core levels and field gradients, in VASP (162 atoms): 3,195 s on 16 vCPUs (AMD EPYC)."]}